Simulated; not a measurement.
{"formula": "CsCaCl3", "space_group": "Pm-3m", "property": "relaxed structure and ground state", "method": {"name": "optB86b-vdW", "program": "VASP 6.6.1", "in_general": "The crystal is relaxed with density functional theory in VASP, a plane-wave PAW code, using optB86b-vdW, a nonlocal van der Waals functional, with spin. DFT starts from a learned potential's guess (PET-MAD or PET-OMat) where that lies near the starting structure, and from the starting structure too where the guess goes far. A few collinear magnetic orders are tried wherever a moment survives, and the relaxation keeps the starting symmetry unless such an order lowers it. All this is at 0 K, for perfectly ordered crystals, without zero-point energy, spin–orbit coupling or a Hubbard U. VASP gives the energies, forces and stresses, and our own optimiser moves the atoms and the cell, with the stress corrected for the finite cutoff."}, "values": {"volume_Å3_per_atom": 30.9, "density_g_per_cm3": 3.0, "formation_energy_eV_per_atom": -2.543, "band_gap_eV": 5.48, "least_direct_gap_eV": 5.69, "magnetic_order": "none"}, "structure": {"cell": {"a": 5.366}, "sites": [["Cs", "1a", 0, 0, 0], ["Ca", "1b", 0.5, 0.5, 0.5], ["Cl", "3c", 0, 0.5, 0.5]], "relaxed_in": "optB86b-vdW", "starting_structure": "the ideal cubic perovskite, at the Materials Project's calculated volume", "before_relaxation": {"space_group": "Pm-3m", "cell": {"a": 5.418}, "sites": [["Cs", "1a", 0, 0, 0], ["Ca", "1b", 0.5, 0.5, 0.5], ["Cl", "3c", 0, 0.5, 0.5]]}}, "notes_on_the_results": {"notes": ["Relaxed CsCaCl₃: space group Pm-3m, 5 atoms in the primitive cell, 30.90 Å³ per atom, 3.00 g/cm³", "Neighbours: Cs has 12 Cl at 3.79 Å [CsCl₁₂ cuboctahedron]. Ca has 6 Cl at 2.68 Å [CaCl₆ octahedron]. Cl has 2 Ca at 2.68 Å (180° apart) and 4 Cs at 3.79 Å.", "Formation energy: −2.543 eV per atom, from bcc Cs (space group Im-3m), fcc Ca (space group Fm-3m) and Cl₂ molecules.", "Magnetism: no moments survive from a start with parallel spins.", "Band gap (optB86b-vdW): 5.48 eV, indirect, from R to Γ. The least direct gap is 5.69 eV, at Γ."]}, "run_times": {"this_calculation": ["The learned potential PET-MAD, first guess at the structure, which DFT may not use (5 atoms): 10 s on 4 vCPUs (AMD EPYC).", "VASP, optB86b-vdW single point, 2 runs (5 atoms): 21 s (32 k-points, spin-polarised, light settings) and 21 s (128 k-points) on 16 vCPUs.", "The learned potential PET-OMat, finite-difference Hessian to precondition DFT's relaxation (5 atoms): 11 s on 4 vCPUs (AMD EPYC).", "VASP, optB86b-vdW relaxation (5 atoms, 32 k-points, 3 steps): 44 s on 16 vCPUs (AMD EPYC).", "VASP, optB86b-vdW single point with band energies (5 atoms, 54 k-points, bands at 46 k-points): 33 s on 16 vCPUs (Intel Xeon).", "Together these used 33 vCPU-minutes."]}}